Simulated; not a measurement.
{"formula": "CaLaRh2Ga4", "space_group": "Amm2", "property": "plasma frequency and Fermi velocity", "method": {"name": "r²SCAN", "program": "The DFT code and BoltzTraP2 26.3.1", "known_error": "In our tests on 28 metals, its plasma frequencies missed the measured ones by 13% in the median and were mostly too high, most of all in the magnets Fe and FeSn, at 1.7 and 2.6 times the measured."}, "notes": ["BoltzTraP2 interpolated the bands from 4184 irreducible k-points. The sums over the Fermi surface are at 300 K, without spin–orbit coupling. The plasma frequency is Drude's, unscreened. All electrons are taken to have one mean free path λ, which isn't calculated. Correlations that make electrons heavier are left out."], "structure": {"cell": {"a": 7.296, "b": 4.186, "c": 10.24}, "sites": [["Ca", "2a", 0, 0, 0], ["La", "2b", 0.5, 0, 0.1221], ["Rh", "2a", 0, 0, 0.2761], ["Rh", "2b", 0.5, 0, 0.8534], ["Ga", "4c", 0.1892, 0, 0.7218], ["Ga", "4c", 0.2978, 0, 0.4027]], "relaxed_in": "r²SCAN", "starting_structure": "a calculated one from the Open Quantum Materials Database"}, "values": {"plasma_frequency_eV": 4.11, "rms_fermi_velocity_1e5_m_per_s": 5.38, "resistivity_times_mean_free_path_1e-16_ohm_m2": 16.3, "lowest_plasma_frequency_eV": 3.82, "highest_plasma_frequency_eV": 4.51, "resistivity_times_mean_free_path_along_best_axis_1e-16_ohm_m2": 13.7, "resistivity_times_mean_free_path_along_worst_axis_1e-16_ohm_m2": 19.2}, "ground_state": {"method": "r²SCAN", "program": "dft", "energy_above_hull_meV_per_atom": 37, "magnetic_order": "none"}, "notes_on_the_results": {"notes": ["The plasma frequency is 4.51 eV along b, 3.97 along a and 3.82 along c, with a root mean square of 4.11. On their own k-mesh, these sums have 0.44 states per eV and atom at the Fermi level.", "The resistivity times λ is 13.7 × 10⁻¹⁶ Ω m² along b, 17.1 along a and 19.2 along c, with a harmonic mean of 16.3."]}, "run_times": {"this_property": ["r²SCAN single point with band energies (8 atoms, 288 k-points, bands at 102 k-points): 24 s on 4 vCPUs (AMD EPYC).", "r²SCAN single point with band energies, 9 runs (8 atoms, 288 k-points): from 15 s (bands at 228 k-points) to 52 s (bands at 2,092 k-points) on 16 vCPUs (AMD EPYC), summing to 4.5 min.", "BoltzTraP2, band interpolation and Boltzmann transport, 4 runs (8 atoms, 5 bands): from 5 s (102 irreducible k-points) to 13 s (1,540 irreducible k-points) on 4 vCPUs, summing to 35 s.", "BoltzTraP2, band interpolation and Boltzmann transport (8 atoms, 5 bands, 4,184 irreducible k-points): 55 s on 32 vCPUs (AMD EPYC).", "Together these used 1.7 vCPU-hours."]}}